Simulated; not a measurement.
{"subject": "Segregation of La to the coincidence interface of Cu(111) with β-Si3N4(0001)", "series": ["Guests at the coincidence interface of Cu(111) with β-Si3N4(0001), in which the guest changes", "La at the interfaces of Cu (fcc), in which the other material or the faces that meet changes"], "method": "Plane-wave PAW r²SCAN, at a cutoff of 510 eV, with no spin–orbit coupling, zero-point energy or entropy. The periodic cell has 116 sites and one guest for every 0.50 nm² of the interface, 7.6 Å from its images. Its size is fixed, and its second interface, whose atoms are held, is 14.0 Å away across the Cu. The learned potential PET-MAD proposed forms at the interface from 20 starts. r²SCAN relaxed 3 of those forms, mostly the likeliest to be lowest. The perfect crystal, in a cell of 108 sites, was searched likewise. The starts had the guest both on sites and in holes, and an atom that it replaces goes to the perfect crystal. A guest beside a vacancy wasn't tried, and a large one may lie lower there. Nor was it tried on the sites of the Si3N4 or inside that, where it may lie lower. Relaxations ran to 0.015 eV/Å, looser than the program's default, on 6 k-points with a Gaussian smearing of 0.25 eV. Each energy is a single point on 42 k-points, at a smearing of 0.15 eV, with a search for lower electronic states, extrapolated to no smearing. In those the program solves a few k-points and interpolates to the rest, which isn't its default, and the search's trials take a coarser mesh. The other cells' meshes are about as dense. The other methods are such single points on r²SCAN's lowest structures, scaled to their own volume of Cu: PBEsol (480 eV, lengths × 0.9964) and RPBE (480 eV, lengths × 1.0269). Neighbours are an element's atoms up to 1.25 times as far as its nearest. A segregation energy is a form's energy less that of the guest's lowest form in the perfect crystal, so a negative one means that the interface binds it. Whether the guest would dissolve or precipitate isn't tested.", "known_errors": "In our tests on 6 cases at interfaces, twice the area moved the lowest segregation energy by 0.04 eV on average (8% of the mean size, and at most 0.11 eV), and the change in the work of separation by 0.07 eV on average (8% of the mean size, and at most 0.18 eV). Harder searches on other potentials found a form over 0.05 eV lower, in the bulk or at the interface, in none of 20 random cases, and on the faces in 4 of 20. None of those tests had a compound wire or SiO2. ", "lab_check": "Too few measurements could be compared to pass or fail our segregation energies at interfaces. Against the only one, a loosely measured enthalpy at Al's interface with Al₂O₃, r²SCAN bound the guest too weakly, by 57% of the measured size.", "clean_interface": {"method": "r²SCAN", "surface_cells_of_wire_and_partner": [9, 1], "angle_between_their_shortest_lattice_vectors_deg": 0.0, "wire_strain_percent": 0, "partner_principal_strains_percent": [-0.3, -0.3], "wire_thickness_A": 14.0, "partner_thickness_A": 11.8, "wire_atoms_in_a_full_layer": 9, "wire_atoms_added_at_the_interface": -3, "wires_outer_layers": [{"atoms": 6, "spacing_from_the_partners_first_layer_A": 1.36}], "pairs_across_the_interface": {"Cu-N": {"shortest_A": 2.0, "within_2.44_A": {"pairs_per_nm2": 12.0, "mean_A": 2.01}}, "Cu-Si": {"shortest_A": 2.43, "within_2.92_A": {"pairs_per_nm2": 12.0, "mean_A": 2.51}}}, "work_of_separation_J_m2": 2.74, "parted_face": "The faces keep the interface's own arrangement or number of atoms, so they aren't both perfect.", "work_of_adhesion_against_a_perfect_face_J_m2": 2.17, "work_of_parting_one_layer_within_the_wire_J_m2": 2.68, "found_by": "learned potentials' searches over translations and the number of the wire's atoms, with the lowest forms relaxed in r²SCAN. The orientation and termination were chosen, and the interface was kept sharp."}, "in_the_perfect_crystal": [{"form": "in place of Cu", "r²SCAN": {"site_without_the_guest": {"neighbours": "12 Cu at a mean 2.53 Å", "Voronoi_volume_A3": 11.4}, "guest_to_neighbours_A": {"Cu": [2.72, 2.72, 2.72, 2.72, 2.72, 2.72, 2.72, 2.72, 2.72, 2.72, 2.72, 2.72]}, "guest_Voronoi_volume_A3": 14.3, "largest_move_of_the_host_A": 0.2, "guest_Bader_charge_e": 1.11, "guest_Hirshfeld_moment_muB": 0.0}, "PBEsol": {"guest_Hirshfeld_moment_muB": 0.0}, "RPBE": {"guest_Hirshfeld_moment_muB": 0.0}}], "at_the_interface": [{"form": "off its site, 0.4 Å from the plane, with one Cu site left empty 1.6 Å away", "such_places_per_nm2": 6.02, "r²SCAN": {"site_without_the_guest": {"neighbours": "1 N at a mean 2.01 Å, 7 Cu at a mean 2.57 Å and 3 Si at a mean 2.94 Å", "Voronoi_volume_A3": 12.8}, "guest_off_that_site_A": 1.57, "guest_to_neighbours_A": {"N": [2.55, 2.57, 2.58, 2.7], "Cu": [2.88, 2.89, 2.95, 2.96, 3.06, 3.07, 3.07, 3.52], "Si": [3.12, 3.16, 3.22, 3.76, 3.84]}, "guest_Voronoi_volume_A3": 17.4, "largest_move_of_the_host_A": 2.14, "guest_Bader_charge_e": 1.76, "guest_Hirshfeld_moment_muB": 0.0, "segregation_energy_eV": -3.28}, "PBEsol": {"guest_Hirshfeld_moment_muB": 0.0}, "RPBE": {"guest_Hirshfeld_moment_muB": 0.0}}, {"form": "in place of Cu, 1.8 Å from the plane (the roomiest site)", "such_places_per_nm2": 6.02, "r²SCAN": {"site_without_the_guest": {"neighbours": "10 Cu at a mean 2.51 Å", "Voronoi_volume_A3": 13.0}, "guest_off_that_site_A": 1.04, "guest_to_neighbours_A": {"N": [2.61, 3.1], "Cu": [2.69, 2.72, 2.73, 2.77, 2.84, 2.95, 2.97, 3.2, 3.32], "Si": [3.0, 3.02, 3.74]}, "guest_Voronoi_volume_A3": 17.1, "largest_move_of_the_host_A": 0.68, "guest_Bader_charge_e": 1.43, "guest_Hirshfeld_moment_muB": 0.0, "segregation_energy_eV": -2.84}}, {"form": "in place of Cu, 0.3 Å from the plane", "such_places_per_nm2": 6.02, "r²SCAN": {"site_without_the_guest": {"neighbours": "1 N at a mean 2.00 Å, 7 Cu at a mean 2.52 Å and 2 Si at a mean 2.69 Å", "Voronoi_volume_A3": 12.2}, "guest_off_that_site_A": 1.2, "guest_to_neighbours_A": {"N": [2.46, 2.48, 2.81], "Cu": [2.71, 2.9, 2.94, 2.95, 2.97, 3.14, 3.33], "Si": [2.85, 2.96, 3.08]}, "guest_Voronoi_volume_A3": 17.4, "largest_move_of_the_host_A": 1.61, "guest_Bader_charge_e": 1.63, "guest_Hirshfeld_moment_muB": 0.0, "segregation_energy_eV": -2.64}}], "lowest_form": {"segregation_energy_eV": {"r²SCAN": -3.28, "PBEsol": -2.77, "RPBE": -3.24}, "agreement": "The methods agree on the sign. In r²SCAN, PBEsol and RPBE the interface binds the guest. They span 0.51 eV, or 16% of the largest."}, "cohesion": {"method": "The cell is parted between its two materials by 13 Å of vacuum, with a dipole correction, and relaxed. The change in the work of separation is the guest's energy on the faces less that in its lowest form at the interface (Rice and Wang's measure), so a positive one strengthens it and a negative one embrittles it. This is ideal brittle parting, with no plasticity, and it matters only as far as the guest gathers there. r²SCAN relaxed 5 of the potential's forms on the faces. The two materials stay joined at the cell's second interface.", "lab_check": "This sort missed its lab check, of the sign of a guest's effect on adhesion. With the guest in the lowest form that counted on either face, r²SCAN (in some cases r²SCAN+rVV10) had the right sign in 12 of 13 cases where it lowers a measured adhesion, and in 6 of 11 where it raises one (3 of 11 before we found values on oxides' faces unsound, and stopped counting them). With the guest kept on the wire's face those were 9 of 13 and 9 of 11. Most of the measurements are loose, and a bare face can be far more reactive than a real one.", "doubts": ["Some of these results are doubtful; see the notes after them."], "with_the_guest_on_the_face_of_the_wire": {"form": "added, 0.6 Å beyond the outermost plane of the face of Cu", "r²SCAN": {"guest_to_neighbours_A": {"Cu": [2.94, 2.95, 2.96, 3.0, 3.01, 3.02]}, "largest_move_of_the_host_A": 0.08, "guest_Bader_charge_e": 1.53, "guest_Hirshfeld_moment_muB": 0.0, "change_in_work_function_eV": -0.93, "segregation_energy_eV": -4.49}, "PBEsol": {"guest_Hirshfeld_moment_muB": 0.0}, "RPBE": {"guest_Hirshfeld_moment_muB": 0.0}, "change_in_work_of_separation_eV_per_guest": {"r²SCAN": -1.2, "PBEsol": -1.53, "RPBE": -0.14}, "at_this_coverage": {"r²SCAN": {"J_m2": -0.39, "percent_of_the_clean_work": -14.1}}, "agreement": "The methods agree on the sign. In r²SCAN, PBEsol and RPBE it lowers the work of this parting, which isn't the easiest. They span 1.39 eV, or 91% of the largest."}, "with_the_guest_on_the_face_of_the_other_material": {"form": "added, 0.8 Å beyond the outermost plane of the face of Si3N4", "r²SCAN": {"guest_to_neighbours_A": {"N": [2.45, 2.46, 2.46, 2.68], "Si": [3.02, 3.1, 3.18, 3.5]}, "largest_move_of_the_host_A": 0.6, "guest_Bader_charge_e": 1.95, "guest_Hirshfeld_moment_muB": 0.1, "change_in_work_function_eV": -2.86, "segregation_energy_eV": -5.73}, "PBEsol": {"guest_Hirshfeld_moment_muB": 0.11}, "RPBE": {"guest_Hirshfeld_moment_muB": 0.09}, "change_in_work_of_separation_eV_per_guest": {"r²SCAN": -2.45, "PBEsol": -2.52, "RPBE": -1.27}, "at_this_coverage": {"r²SCAN": {"J_m2": -0.79, "percent_of_the_clean_work": -28.8}}, "agreement": "The methods agree on the sign. In r²SCAN, PBEsol and RPBE it lowers the work of separation of the interface. They span 1.25 eV, or 50% of the largest."}, "notes_on_the_results": {"doubts": ["The clean Cu parts more easily within itself, so this isn't where the joint would break, and its own atoms may also gain by staying on the other face.", "So its faces are metastable, and the value of a guest that disturbs them is unsure by up to about 0.7 eV.", "The bare Si3N4 is rough and soft. "]}}, "structure": {"about": "The lowest form at the interface, relaxed in r²SCAN, in Å, from the guest outwards. The interface is normal to z.", "cell": [[7.585, 0.0, 0.0], [-3.792, 6.569, 0.0], [0.0, 0.0, 25.863]], "atoms": "La 0.00 0.00 0.00; N -0.05 -0.09 2.55; N -1.01 2.07 1.15; N 2.28 -0.30 1.17; N -1.39 -2.01 1.17; Cu -0.12 1.20 -2.61; Cu 0.20 2.86 -0.33; Cu -2.61 -1.33 -0.35; Cu 0.64 -2.76 -0.85; Cu -1.32 -1.06 -2.55; Cu 2.58 -1.63 -0.32; Cu 1.18 -1.11 -2.61; Si -0.25 1.66 2.63; Si 1.56 -0.83 2.62; Si -1.47 -1.13 2.63; Cu -2.66 1.15 -2.37; Si 2.12 2.88 1.19; N 1.33 2.34 2.64; Cu 2.37 0.99 -2.77; Si -3.68 0.26 1.08; N -2.86 -0.12 2.61; N 1.36 -2.54 2.62; Si -2.38 3.09 1.13; N -3.86 2.05 1.02; Cu 3.73 -1.04 -2.43; Cu -0.09 -0.28 -4.59; N -1.07 2.09 4.07; Cu 2.46 -3.23 -2.39; N 2.35 -0.35 4.07; N -1.45 -2.08 4.07; Cu -1.41 1.92 -4.53; Cu 1.16 1.93 -4.62; Cu -2.64 -0.29 -4.52; Cu 2.44 -0.37 -4.66; Si 2.16 2.77 4.08; Cu 1.17 -2.51 -4.64; Cu -4.93 2.14 -0.85; Cu -1.42 -2.46 -4.66; Si -3.66 0.36 4.05; N -0.06 -0.12 5.48; Si -2.47 3.09 4.06; Si -0.26 1.59 5.50; Si 1.52 -0.82 5.51; Si -1.45 -1.15 5.51; Cu -3.98 3.24 -2.84; N -3.85 2.07 4.03; N 1.32 2.29 5.50; N -2.85 -0.14 5.49; N 1.34 -2.53 5.50; Cu 3.68 -2.49 -4.50; Cu -3.90 1.82 -4.69; Cu 4.99 -3.22 -2.45; Cu -1.38 0.47 -6.58; Cu 1.17 0.47 -6.62; Cu -0.10 -1.72 -6.63; Cu -0.12 2.66 -6.58; Cu 2.43 -1.75 -6.64; N -1.08 2.07 6.94; Cu -2.66 -1.71 -6.60; N 2.35 -0.37 6.94; N -1.47 -2.12 6.93; Cu -2.64 2.64 -6.64; Cu -3.89 0.45 -6.65; Si 2.15 2.73 6.95; Si -3.66 0.34 6.95; Si -2.48 3.08 6.95; N -3.86 2.05 6.94; N -0.07 -0.15 8.38; Si -0.26 1.56 8.37; Si 1.51 -0.84 8.37; Si -1.45 -1.18 8.38; Cu -0.11 1.23 -8.62; Cu 1.18 -0.96 -8.64; N 1.31 2.26 8.38; Cu -1.37 -0.97 -8.63; Cu -5.16 2.65 -6.65; N -2.85 -0.16 8.38; N 1.33 -2.56 8.38; Cu 2.45 1.24 -8.67; Cu -2.64 1.23 -8.67; Cu -0.09 -3.18 -8.68; Cu 3.70 -0.96 -8.63; Cu 2.43 -3.16 -8.63; N -1.09 2.04 9.80; N 2.35 -0.38 9.80; N -1.47 -2.15 9.80; Cu 4.96 -3.16 -8.61; Si 2.14 2.70 9.85; Si -3.65 0.31 9.85; Si -2.48 3.06 9.85; Cu -0.08 -0.20 -10.62; N -3.86 2.03 9.88; Cu 1.19 1.98 -10.65; Cu -1.39 2.02 -10.64; Cu 2.50 -0.18 -10.64; Cu -2.61 -0.19 -10.66; Cu 1.17 -2.40 -10.66; Cu -1.35 -2.45 -10.64; N -0.07 -0.16 11.24; Si -0.26 1.59 11.24; Si 1.55 -0.87 11.24; Si -1.49 -1.21 11.24; Cu 3.71 -2.39 -10.59; N 1.31 2.25 11.28; N -2.84 -0.18 11.28; N 1.33 -2.56 11.28; Cu -3.87 1.99 -10.92; Cu 1.30 0.51 -12.59; Cu -1.34 0.68 -12.59; Cu -0.17 -1.68 -12.59; Cu -0.12 2.78 -12.57; Cu 2.50 -1.59 -12.57; Cu -2.59 -1.68 -12.57; Cu -3.80 0.50 12.92; Cu -2.57 2.85 12.92; Cu -5.22 2.73 12.92"}, "run_times": ["relaxations with the learned potential PET-MAD, which propose the guest's sites, 3 runs (108 to 116 atoms): 272 to 444 s each on 16 vCPUs (AMD EPYC).", "r²SCAN relaxation, 20 runs (108 to 117 atoms): 95 to 1,779 s each on 8 vCPUs (AMD EPYC, AMD EPYC 9755, Intel Xeon).", "r²SCAN single point, with a search for lower electronic states, in the DFT code, 3 runs (108 to 116 atoms): 29 to 62 s each on one H200.", "r²SCAN single point, with a search for lower electronic states, in the DFT code, 7 runs (108 to 117 atoms): 580 to 7,346 s each on 16 vCPUs (AMD EPYC, Intel Xeon).", "PBEsol stresses of the perfect crystal, for its lattice, in the DFT code (1 atoms): 4 s on 16 vCPUs (AMD EPYC).", "PBEsol single point, with a search for lower electronic states, in the DFT code, 2 runs (108 to 116 atoms): 255 to 573 s each on 16 vCPUs (Intel Xeon).", "PBEsol single point, with a search for lower electronic states, in the DFT code, 2 runs (108 to 116 atoms): 22 to 25 s each on one H200.", "RPBE stresses of the perfect crystal, for its lattice, in the DFT code (1 atoms): 5 s on 16 vCPUs (AMD EPYC).", "RPBE single point, with a search for lower electronic states, in the DFT code, 2 runs (108 to 116 atoms): 319 to 688 s each on 16 vCPUs (AMD EPYC, Intel Xeon).", "RPBE single point, with a search for lower electronic states, in the DFT code, 4 runs (108 to 117 atoms): 30 to 37 s each on one H100.", "RPBE single point, with a search for lower electronic states, in the DFT code, 2 runs (116 atoms): 24 to 31 s each on one H200.", "PBEsol single point, with a search for lower electronic states, in the DFT code, 4 runs (116 to 117 atoms): 29 to 37 s each on one H100."]}